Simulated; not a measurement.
{"formula": "SrGa2O4", "space_group": "P2_1/c", "property": "point defect", "of": {"defect": "interstitial Ga"}, "method": {"name": "r²SCAN supercell at one k-point, searched from several starting structures in PBEsol, corrected for its size, and set against HSE06's band edges", "program": "VASP 6.6.1, with our DFT code for the band edges and the permittivity, and pydefect 0.10.1 for the correction", "known_error": "This sort of defect wasn't checked systematically, but donors' levels deeper than 0.1 eV were 0.4 eV from measured ones on average, and anion vacancies' 0.6 eV; formation energies were 0.5 eV off for Schottky and Frenkel pairs, nearly all in halides, and a like calculation of neutral oxygen vacancies was 0.8 eV off."}, "notes": ["Charges from +3 to +1 were calculated, in a supercell of 112 atoms whose images lie 12.3 Å apart. There, at one mean-value k-point, away from Γ, VASP relaxed eight defect structures with PBEsol, and then, with r²SCAN, the best at each charge that the defect held. A relaxation stops, often at its first step in the second functional, once it is predicted to gain under 4 meV more in the first or 8 meV in the second, and that gain is counted. One that runs out of steps may have up to 50 meV left. The size correction (after Kumagai and Oba) uses a static permittivity of 8.4 to 11.0 by axis.", "The remaining notes are on the crystal's structure and ground state.", "The gap in r²SCAN is typically 20 to 30% too narrow, by our tests."], "caution": "Some of these results are doubtful; see the notes after them.", "structure": {"cell": {"a": 8.387, "b": 8.99, "c": 10.687, "beta": 93.98}, "sites": [["Sr", "4e", 0.0041, 0.2119, 0.3692], ["Sr", "4e", 0.4639, 0.7374, 0.151], ["Ga", "4e", 0.1777, 0.0559, 0.1402], ["Ga", "4e", 0.2201, 0.5645, 0.3697], ["Ga", "4e", 0.2945, 0.1078, 0.6206], ["Ga", "4e", 0.3043, 0.5948, 0.8901], ["O", "4e", 0.0212, 0.0114, 0.8203], ["O", "4e", 0.1524, 0.2439, 0.076], ["O", "4e", 0.2173, 0.5647, 0.0419], ["O", "4e", 0.2261, 0.7495, 0.2926], ["O", "4e", 0.2594, 0.5859, 0.5395], ["O", "4e", 0.2829, 0.0792, 0.2983], ["O", "4e", 0.3516, 0.0585, 0.7859], ["O", "4e", 0.4903, 0.161, 0.5669]], "relaxed_in": "r²SCAN", "starting_structure": "a calculated one from the Materials Project"}, "values": {"host_band_gap_eV": 4.93, "stable_charges": [3, 1], "further_charges_may_be_stable": true, "transition_levels": [{"charges": "+3/+1", "above_valence_band_eV": 2.94, "below_conduction_band_eV": 2.0}], "formation_energy_with_fermi_level_at_valence_band_top_eV": {"+3": -7.63, "+2": -4.29, "+1": -1.76}, "formation_energy_with_fermi_level_in_mid_gap_eV": -0.23, "growth_for_these_energies": {"favours_the_defect": "most", "chemical_potentials_from_elements_at_0_K_eV": {"Ga": 0.0}, "in_equilibrium_with": ["elemental Ga"]}, "opposite_growth": {"chemical_potentials_from_elements_at_0_K_eV": {"Ga": -3.8}, "in_equilibrium_with": ["O₂ gas at 1000 K and 1 bar", "solid Sr₃Ga₄O₉ from the Materials Project"], "adds_to_formation_energy_eV": 3.8}, "capture_of_a_carrier": {"charge_before": 1, "captures": "hole", "zero_phonon_line_eV": 2.53, "relaxation_energy_eV": 1.43, "mean_phonon_energy_meV": 43, "huang_rhys_factor": 33.1, "classical_barrier_to_nonradiative_capture_eV": 0.21, "emission_peak_if_radiative_eV": 1.1, "emission_width_at_300_K_eV": 0.71}}, "ground_state": {"method": "r²SCAN", "program": "our DFT code", "energy_above_hull_meV_per_atom": 0, "magnetic_order": "none"}, "notes_on_the_results": {"notes": ["Aligned by the mean electrostatic potential, HSE06's valence-band top lies 0.77 eV below r²SCAN's, and its conduction-band bottom 0.33 eV above r²SCAN's, whose gap is 3.83 eV with the supercell's settings. Unless it is said below, a deep level stays put while those edges move, so its depth changes by that edge's shift.", "The level (+3/+1) takes more than one electron at once (negative U), and there the charge +2 lies 0.41 eV higher.", "At a charge of +3, it has 4 O at 1.86 to 1.90 Å, and 2 O atoms have moved 0.9 to 1.0 Å towards it. At a charge of +1, it has 3 O at 2.13 to 2.54 Å.", "At a charge of +1 the defect can capture a hole from the valence-band top, which frees 2.53 eV. The atoms then move, by 5.6 amu^½ Å in mass-weighted distance, and give 1.43 eV to phonons, so the emission peaks at 1.10 eV. Of that relaxation, 0.36 eV is the correction for the cell's size, mostly for the ions' polarisation beyond it. The motion and its forces are only those within the cell. By the forces that set off that motion, the phonons' mean energy is 43 meV, and so the Huang–Rhys factor is 33. That makes the band 0.59 eV wide at half its height in the cold, and 0.71 eV at 300 K. The two states' parabolas cross 0.21 eV up, which is the classical barrier to capture without light. Any error in HSE06's gap passes into these energies. This capture is at the level (+2/+1), 2.53 eV above the valence-band top and 2.41 eV below the conduction-band bottom. That isn't among the levels above, since the state at a charge of +2 misses being stable by 0.41 eV where it comes nearest. In that state, with one unpaired electron and 39% of the atoms' spin on one Ga, it has 4 O at 2.00 to 2.15 Å. Stiff modes rule the phonons' mean energy, so the Huang–Rhys factor is a lower bound. The hole is taken from its band's edge, though by this method it first traps itself in this crystal, by 1.20 eV, which would lower the zero-phonon line by as much. In our tests in GaN, this method's emission peaks were 0.15 to 0.9 eV too low.", "No run was made at a negative charge, since the search stops where PBEsol shows no level of the defect's own for more electrons, so such a state isn't ruled out. No search was made for a distortion that traps its electron on the host's atoms, and one so light is taken to stay free.", "No charge more negative than +1 was calculated. The defect may rearrange again to take more carriers, so which of those are stable isn't known.", "These numbers aren't settled, and are only for information. With the Fermi level at the valence-band top, the formation energy came out at 3.12 eV at a charge of 0. Counted from the valence-band top, the runs put the level (+1/0) at 4.88 eV.", "O₂ is taken as no richer than at 1000 K and 1 bar, and all else is at 0 K. With the Fermi level less than 2.54 eV above the valence-band top its energy is below zero, so it would form until it had pushed the Fermi level back.", "The size correction reaches 1.8 eV, so the energy at a charge of +3 is less sure. Each charge's spin was chosen at a k-point that splits degenerate levels, and in PBEsol unless another came close there, so a higher one may be the true one. Only its likeliest places were calculated, so a lower one may have been missed. Only the nearest neighbours are listed, so longer bonds may be left out. HSE06 often makes so wide a gap too narrow, by a few tenths of an eV or, in the widest, by over 2 eV, so levels may lie further from one edge or both than is given, and one just inside the true gap may be missed. The edges' error also passes into the formation energies of charged states, and of those with a shallow or localised carrier."]}, "run_times": {"this_property": ["Our DFT code, r²SCAN single point (56 atoms, 12 k-points): 14 s on 16 vCPUs (AMD EPYC).", "Our DFT code, HSE06 single point (56 atoms, 8 k-points): 3.0 min on 32 vCPUs (AMD EPYC).", "Our DFT code, r²SCAN single point with band energies (56 atoms, 30 k-points, bands at 4 k-points): 21 s on 16 vCPUs (AMD EPYC).", "Our DFT code, r²SCAN DFPT Γ-point phonons, permittivity and Born charges with their ground state (56 atoms, 12 k-points, further k-points of its own for the field's response): 7.0 min on 16 vCPUs (AMD EPYC).", "pydefect, finite-size charge corrections, 13 runs: 2 to 3 s each on 4 vCPUs (AMD EPYC), summing to 35 s.", "Its runs, timed or not, include those on the perfect crystal, and any on an element, but not those behind its hull of competing phases."]}}